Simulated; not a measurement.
{"formula": "Cu5As", "space_group": "Cmme", "property": "orbital make-up of the electronic states", "method": {"name": "r²SCAN, with Löwdin's projections of the states", "program": "our DFT code", "known_error": "In our tests on 61 crystals, our DFT code and VASP agreed within 0.05 eV on a centre and 1 point on a share nine times in ten, but another choice of orbitals often changes a share by 10 to 60% of itself, and typically moves a centre by 0.1 eV, or by 0.3 for an early metal's d and 0.7 for a metal's p."}, "notes": ["Our DFT code projects the states on free atoms' orbitals, made orthogonal by Löwdin's method, and our own script averages over energy, so counts and shares are approximate.", "A shell's centre is the mean energy of the middle 80% of its filled states, over all its element's atoms, and its marks are the means around their 10% and 90% points. Its count includes its share of the bonds, so a formally empty shell has one too.", "Energies are from the Fermi level, and states are counted down to −12 eV, or −17 for As 4s and As 4p. A shell may have gaps between its marks, so its centre is a mean and needn't be a level. Weight in a distant band can pull a mark far out, and the centre too.", "Densities of states are of both spins, and are converged to about 5%, except beside narrow peaks and in dips. Those at the Fermi level are averaged over about 0.1 eV, so beside a steep edge they take in its tail."], "caution": "Some of these results are doubtful; see the notes after them.", "values": {"filled_shells": {"Cu 3d": {"electrons_per_atom": 9.8, "centre_eV": -3.28, "lower_mark_eV": -4.8, "upper_mark_eV": -2.1}, "As 4s": {"electrons_per_atom": 1.8, "centre_eV": -11.65, "lower_mark_eV": -13.5, "upper_mark_eV": -2.7}, "As 4p": {"electrons_per_atom": 4.1, "centre_eV": -4.88, "lower_mark_eV": -7.7, "upper_mark_eV": -0.9}}, "states_at_the_fermi_level_per_eV_per_atom": 0.28, "mean_states_per_eV_per_atom_in_ranges_from_the_fermi_level": {"−1.5 to 0 eV": 0.36, "−0.3 to 0 eV": 0.23, "0 to 0.3 eV": 0.3, "0 to 1.5 eV": 0.27}, "shares_at_the_fermi_level_percent": {"Cu 3d": 26, "As 4p": 21, "As 4s": 4, "the rest": 49}, "states_at_the_fermi_level_per_eV_per_atom_of_its_element": {"Cu 3d": 0.089, "As 4s": 0.063, "As 4p": 0.36}}, "structure": {"cell": {"a": 5.154, "b": 7.339, "c": 7.831}, "sites": [["Cu", "4a", 0.25, 0, 0], ["Cu", "4g", 0, 0.25, 0.1782], ["Cu", "4g", 0, 0.25, 0.4986], ["Cu", "8l", 0.25, 0, 0.3403], ["As", "4g", 0, 0.25, 0.8311]], "relaxed_in": "r²SCAN", "starting_structure": "a calculated one from the Alexandria database"}, "ground_state": {"method": "r²SCAN", "program": "our DFT code", "energy_above_hull_meV_per_atom": 51, "magnetic_order": "none"}, "notes_on_the_results": {"notes": ["Within 1.5 eV of the Fermi level the density of states, per eV and atom and averaged over about 0.1 eV, is highest (0.56) at the lower end of that range. Within 1.5 eV of the Fermi level it is lowest (0.22) at −0.20 eV.", "The rest of the states lies in shells that aren't named, such as most elements' outer s, or in no orbital, as between the atoms. At the Fermi level it is so large that the named shells are a poor description. Most metals' empty p shells aren't projected on, so their neighbours' counts and shares take in part of that weight.", "The remaining notes are on the crystal's structure and ground state.", "Another structure of this formula, one from Alexandria in space group Cmmm, lies 17 meV per atom below the crystal."]}, "run_times": {"this_property": ["Our DFT code, r²SCAN single point with density of states (12 atoms, 405 k-points, 2,304-point k-mesh for the density of states): 45 s on 16 vCPUs (Intel Xeon)."]}}